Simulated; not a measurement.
{"series": "The Σ5 (210)[001] symmetric tilt boundary in rock salt crystals", "what_changes": "the crystal", "about": "These values are gathered from the members' own records, and the series may have further members that aren't given here. A pair of members is compared in the methods that have both. The methods disagree on it if two put it in opposite orders, each by more than any stated margin, and it's otherwise too close to tell if one is within that margin. Signs are counted likewise. A percentage is null where the mean size is within the margin. Agreement between methods doesn't show that they're right.", "quantities": [{"quantity": "the boundary's energy, in J/m²", "methods_and_checks": [{"for": ["HfN", "TaC", "TiN", "ZrN"], "about": "DFT at 0 K in the DFT code, on the lowest form that a search with potentials found, but for any that was set aside. r²SCAN relaxed it, and PBEsol and RPBE are single points, scaled to their own bulk volumes. The boundary has the crystal's own composition. The parted faces keep the boundary's repeat, with no larger reconstruction, and may keep part of the boundary. A larger repeat or a further search may find a weaker cut. Our energies of conducting compounds' boundaries have no lab check, as we found no usable measurement."}, {"for": ["MgO"], "about": "DFT at 0 K in the DFT code, on the lowest form that a search with potentials found, but for any that was set aside. r²SCAN relaxed it, and HSE06 and PBEsol are single points, scaled to their own bulk volumes. The boundary has the crystal's own composition. The parted faces keep the boundary's repeat, with no larger reconstruction, and may keep part of the boundary. A larger repeat or a further search may find a weaker cut. Too few measurements could be compared to pass or fail our energies of oxides' boundaries. The mean error of r²SCAN was 0.83 J/m² for 2 loosely measured polycrystals, MgO and Al₂O₃ (45% of their size). Two or three ordered boundaries stood for each."}, {"for": ["TiC"], "about": "DFT at 0 K in the DFT code, on the lowest form that a search with potentials found, but for any that was set aside. r²SCAN relaxed it, and PBEsol and RPBE are single points, scaled to their own bulk volumes. The boundary has the crystal's own composition. The parted faces keep the boundary's repeat, or a small multiple of it, with no larger reconstruction, and may keep part of the boundary. A larger repeat or a further search may find a weaker cut. Our energies of conducting compounds' boundaries have no lab check, as we found no usable measurement."}], "members": [{"member": "HfN", "r²SCAN": 1.779, "PBEsol": 1.952, "RPBE": 1.572}, {"member": "MgO", "r²SCAN": 1.555, "HSE06": 1.451, "PBEsol": 1.482}, {"member": "TaC", "r²SCAN": 1.807, "PBEsol": 2.17, "RPBE": 1.629}, {"member": "TiC", "r²SCAN": 2.34, "PBEsol": 2.184, "RPBE": 2.033}, {"member": "TiN", "r²SCAN": 1.81, "PBEsol": 1.956, "RPBE": 1.374}, {"member": "ZrN", "r²SCAN": 1.931, "PBEsol": 2.121, "RPBE": 1.595}], "agreement": {"margin": 0.02, "all methods": {"on_each_member's_sign": {"agree": 6, "disagree": 0}, "on_each_pair's_order": {"agree": 11, "disagree": 2, "too_close_to_tell": 2}}, "PBEsol against r²SCAN": {"on_each_member's_sign": {"agree": 6, "disagree": 0}, "on_each_pair's_order": {"agree": 11, "disagree": 1, "too_close_to_tell": 3}, "mean_difference": 0.107, "mean_absolute_difference_as_percent_of_the_mean_size": 9.8, "mean_absolute_difference_in_changes_between_members_as_percent_of_their_mean_size": 77.8}, "RPBE against r²SCAN": {"on_each_member's_sign": {"agree": 5, "disagree": 0}, "on_each_pair's_order": {"agree": 7, "disagree": 2, "too_close_to_tell": 1}, "mean_difference": -0.293, "mean_absolute_difference_as_percent_of_the_mean_size": 15.1, "mean_absolute_difference_in_changes_between_members_as_percent_of_their_mean_size": 51.8}}}, {"quantity": "the work of separation, in J/m²", "methods_and_checks": [{"for": ["HfN", "TaC", "TiN", "ZrN"], "about": "DFT at 0 K in the DFT code, on the lowest form that a search with potentials found, but for any that was set aside. r²SCAN relaxed it, and PBEsol and RPBE are single points, scaled to their own bulk volumes. The boundary has the crystal's own composition. The parted faces keep the boundary's repeat, with no larger reconstruction, and may keep part of the boundary. A larger repeat or a further search may find a weaker cut. Our energies of conducting compounds' boundaries have no lab check, as we found no usable measurement."}, {"for": ["MgO"], "about": "DFT at 0 K in the DFT code, on the lowest form that a search with potentials found, but for any that was set aside. r²SCAN relaxed it, and HSE06 and PBEsol are single points, scaled to their own bulk volumes. The boundary has the crystal's own composition. The parted faces keep the boundary's repeat, with no larger reconstruction, and may keep part of the boundary. A larger repeat or a further search may find a weaker cut. Too few measurements could be compared to pass or fail our energies of oxides' boundaries. The mean error of r²SCAN was 0.83 J/m² for 2 loosely measured polycrystals, MgO and Al₂O₃ (45% of their size). Two or three ordered boundaries stood for each."}, {"for": ["TiC"], "about": "DFT at 0 K in the DFT code, on the lowest form that a search with potentials found, but for any that was set aside. r²SCAN relaxed it, and PBEsol and RPBE are single points, scaled to their own bulk volumes. The boundary has the crystal's own composition. The parted faces keep the boundary's repeat, or a small multiple of it, with no larger reconstruction, and may keep part of the boundary. A larger repeat or a further search may find a weaker cut. Our energies of conducting compounds' boundaries have no lab check, as we found no usable measurement."}], "members": [{"member": "HfN", "r²SCAN": 2.78, "PBEsol": 2.94, "RPBE": 2.14}, {"member": "MgO", "r²SCAN": 2.12, "HSE06": 1.98, "PBEsol": 1.96}, {"member": "TaC", "r²SCAN": 3.26, "PBEsol": 3.35, "RPBE": 2.68}, {"member": "TiC", "r²SCAN": 3.13, "PBEsol": 3.5, "RPBE": 2.42}, {"member": "TiN", "r²SCAN": 2.73, "PBEsol": 2.68, "RPBE": 2.04}, {"member": "ZrN", "r²SCAN": 2.58, "PBEsol": 2.56, "RPBE": 2.0}], "agreement": {"margin": 0.04, "all methods": {"on_each_member's_sign": {"agree": 6, "disagree": 0}, "on_each_pair's_order": {"agree": 13, "disagree": 1, "too_close_to_tell": 1}}, "PBEsol against r²SCAN": {"on_each_member's_sign": {"agree": 6, "disagree": 0}, "on_each_pair's_order": {"agree": 14, "disagree": 1}, "mean_difference": 0.065, "mean_absolute_difference_as_percent_of_the_mean_size": 5.1, "mean_absolute_difference_in_changes_between_members_as_percent_of_their_mean_size": 45.8}, "RPBE against r²SCAN": {"on_each_member's_sign": {"agree": 5, "disagree": 0}, "on_each_pair's_order": {"agree": 9, "disagree": 0, "too_close_to_tell": 1}, "mean_difference": -0.64, "mean_absolute_difference_as_percent_of_the_mean_size": 22.1, "mean_absolute_difference_in_changes_between_members_as_percent_of_their_mean_size": 21.0}}}, {"quantity": "the excess volume, in Å³/Å²", "methods_and_checks": [{"for": ["HfN", "TaC", "TiN", "ZrN"], "about": "DFT at 0 K in the DFT code, on the lowest form that a search with potentials found, but for any that was set aside. r²SCAN relaxed it, and PBEsol and RPBE are single points, scaled to their own bulk volumes. The boundary has the crystal's own composition. The parted faces keep the boundary's repeat, with no larger reconstruction, and may keep part of the boundary. A larger repeat or a further search may find a weaker cut. Our energies of conducting compounds' boundaries have no lab check, as we found no usable measurement."}, {"for": ["MgO"], "about": "DFT at 0 K in the DFT code, on the lowest form that a search with potentials found, but for any that was set aside. r²SCAN relaxed it, and HSE06 and PBEsol are single points, scaled to their own bulk volumes. The boundary has the crystal's own composition. The parted faces keep the boundary's repeat, with no larger reconstruction, and may keep part of the boundary. A larger repeat or a further search may find a weaker cut. Too few measurements could be compared to pass or fail our energies of oxides' boundaries. The mean error of r²SCAN was 0.83 J/m² for 2 loosely measured polycrystals, MgO and Al₂O₃ (45% of their size). Two or three ordered boundaries stood for each."}, {"for": ["TiC"], "about": "DFT at 0 K in the DFT code, on the lowest form that a search with potentials found, but for any that was set aside. r²SCAN relaxed it, and PBEsol and RPBE are single points, scaled to their own bulk volumes. The boundary has the crystal's own composition. The parted faces keep the boundary's repeat, or a small multiple of it, with no larger reconstruction, and may keep part of the boundary. A larger repeat or a further search may find a weaker cut. Our energies of conducting compounds' boundaries have no lab check, as we found no usable measurement."}], "members": [{"member": "HfN", "r²SCAN": 0.48}, {"member": "MgO", "r²SCAN": 1.0}, {"member": "TaC", "r²SCAN": 1.01}, {"member": "TiC", "r²SCAN": 0.08}, {"member": "TiN", "r²SCAN": 0.96}, {"member": "ZrN", "r²SCAN": 1.07}]}]}